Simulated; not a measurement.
{"material": "amorphous SiO₂/largely crystalline HfO₂ with an oxide layer of 75% Po and 25% Dy", "family": "dipole layers between amorphous silica and largely crystalline hafnia", "design": {"dopant": "Dy", "codopant": "Po", "share": 75}, "added_cations_1e14_per_cm2": {"Dy": 1.81, "Po": 5.44}, "method": "Learned potentials made this structure. NEP89 quenched the two films, and PET-MAD relaxed them, and then, with every mass set to 25 u, melted the middle of the stack at 5000 K, held it at 3200 K for 4.5 ps, cooled it to 1400 K in 9 ps and then to 100 K, and relaxed it. r²SCAN in our DFT code at 500 eV (PAW, Γ point, dipole correction) then relaxed it for up to 12 steps, towards 0.12 eV/Å. Atoms tagged 0 stayed where the potentials put them, and those tagged 2 moved as one body. The undoped stacks' and crystalline oxides' values were calculated beforehand in our DFT code, with the same PAW files. A threshold shift is the vacuum step of a blank, which is the same stack with a layer of HfO₂, less this stack's. The learned potential is poor for open 4f shells, so it melted Y in place of Dy, and only the DFT relaxation tells the two apart. There Dy is trivalent, with its 4f electrons held in the core, so their levels are left out of the gap.", "check_against_measurements": "This method missed its check: for six elements, differences between mean shifts were 0.32 V off, where 0.25 was allowed and predicting no change gives 0.44. That supports a large change's direction, and not its size. The other quantities are unchecked. Measured with Dy alone, in other stacks: about −0.25 V from a 1 nm cap, of which an unknown share reached the interface (Van Elshocht et al., Journal of Vacuum Science and Technology B 27, 209, 2009). No measured shift was compared for Po.", "limits": "There is no silicon channel, gate metal or fixed charge, and the layer was put at the interface by hand. The potentials have no explicit long-range electrostatics. PET-MAD's energies favour large dipoles more than r²SCAN's do, so it probably exaggerates differences between layers. The slab's free faces can set its gap. The melt's height is fixed by an assumed volume for each oxide, which the added thickness mostly repeats.", "note": "This is one small glass. Its step scatters from glass to glass by 0.6 to 1.2 V, depending on the layer, so only the mean of many is a prediction. A state's shares are as our DFT code divides it among the atoms, and another division would give other shares.", "caution": "Some of these results are doubtful; see the notes after them.", "zero_of_the_shifts": "The blank only adds HfO₂ to HfO₂, which should shift nothing, yet its vacuum step lies 0.26 ± 0.05 V from that of the stack with no layer, for an unknown cause. So the zero of these shifts is unsure by about that much, and those from the blank were mostly more negative than the measured ones.", "threshold_shift_of_all_cells_V": {"mean": -0.756, "standard_error": 0.068, "cells": 127, "mean_from_the_stack_with_no_layer": -0.495}, "r2SCAN": {"vacuum_step_hafnia_less_silica_eV": -0.23, "slab_gap_eV": 2.95, "highest_filled_state_shares": {"O": 0.95, "Si": 0.0, "Hf": 0.05, "Po": 0.0, "Dy": 0.0}, "lowest_empty_state_shares": {"O": 0.48, "Si": 0.01, "Hf": 0.03, "Po": 0.47, "Dy": 0.01}, "threshold_shift_V": -1.46, "largest_force_left_eV_per_angstrom": 0.117, "dopants": {"Dy": {"effective_coordination_number": 5.13, "oxygen_bond_angstrom": 2.227, "share_of_its_oxygens_on_Si": 0.27, "share_of_its_oxygens_on_Hf": 0.55}, "Po": {"effective_coordination_number": 3.81, "oxygen_bond_angstrom": 2.089, "share_of_its_oxygens_on_Si": 0.29, "share_of_its_oxygens_on_Hf": 0.41}}, "Si_O_Si_bridges": 43, "oxygens_on_one_Si": 10, "O_O_bonds": 0}, "structure_from_the_learned_potentials": {"cell_angstrom": [10.5, 10.5, 29.0], "elements": "O O O O O O O O O Si O O Si Si O Si Si Si O O O O O O O Si O O O O O Si O O O O O O O O O O Si Si Si O Si O O O Si O O O Si Si O O Si Si Si O Si O Si Si O O Si O Si Si O Hf O O O O O O O Hf Hf O O O Hf Hf O Hf O O O Hf Hf O Hf O O O Hf O O O O O O Hf O O O O Hf O O Hf O Hf Hf O O O O Hf O Hf O O O O O Hf O Hf Hf O Hf Hf O Hf O Hf O O O Po O O O Po O Po Po O O Po O O Dy O Dy O O Po O O O", "tags": "10010001001010111010110111011000110111100011001000000010111011111011000022212112122111212112221111111212121121222111112212211211122222122122212211111111111111111111111", "positions_angstrom": [[9.883, 7.576, 14.029], [7.977, 2.748, 6.644], [0.426, 9.484, 7.226], [2.898, 6.911, 11.513], [2.584, 2.646, 5.516], [4.185, 0.449, 5.978], [9.515, 9.741, 5.04], [1.572, 5.734, 9.601], [2.039, 4.202, 7.543], [7.746, 1.691, 7.84], [3.822, 0.86, 14.943], [6.371, 1.012, 7.383], [2.546, 0.79, 9.284], [0.568, 9.525, 5.6], [5.134, 7.268, 12.883], [5.235, 4.89, 9.443], [1.92, 5.653, 11.165], [9.56, 9.828, 8.014], [6.748, 9.977, 10.025], [1.297, 8.131, 5.102], [8.659, 5.967, 9.991], [4.136, 0.371, 9.549], [8.597, 4.931, 5.402], [8.77, 9.053, 11.883], [7.563, 2.354, 9.304], [3.46, 2.981, 11.068], [0.085, 3.268, 6.014], [7.192, 3.149, 11.862], [5.399, 5.957, 10.674], [8.351, 9.051, 7.259], [9.152, 0.88, 7.844], [5.559, 10.349, 6.636], [3.933, 2.161, 12.356], [2.613, 4.3, 11.637], [2.138, 6.81, 7.278], [2.43, 2.204, 10.1], [9.409, 9.473, 9.583], [8.664, 1.001, 11.146], [0.647, 2.439, 16.396], [9.245, 4.48, 7.986], [2.243, 1.184, 7.669], [7.773, 6.522, 7.354], [9.419, 5.163, 11.198], [4.555, 7.153, 11.377], [9.147, 3.828, 6.478], [1.614, 5.299, 5.22], [5.826, 6.458, 14.166], [8.038, 7.598, 5.017], [1.598, 0.23, 5.267], [6.657, 4.666, 8.613], [1.607, 3.85, 6.024], [4.051, 5.562, 8.536], [10.165, 6.702, 6.382], [6.602, 9.758, 5.496], [8.23, 2.506, 10.763], [1.216, 6.734, 5.943], [2.215, 3.292, 18.114], [6.222, 4.933, 13.64], [5.212, 9.666, 9.473], [2.69, 1.112, 6.099], [7.538, 4.112, 13.14], [0.367, 5.846, 11.713], [8.235, 9.965, 10.711], [1.576, 10.206, 9.972], [1.855, 3.513, 16.546], [8.066, 5.465, 8.534], [4.686, 3.525, 10.11], [9.488, 3.581, 10.786], [8.619, 6.443, 5.981], [5.19, 9.317, 7.867], [2.451, 5.576, 8.291], [8.099, 9.102, 5.647], [5.572, 3.977, 22.166], [4.103, 7.478, 23.553], [2.807, 2.231, 23.928], [4.519, 0.424, 18.264], [5.249, 9.227, 23.979], [4.267, 5.798, 20.211], [9.766, 0.475, 18.25], [8.102, 3.979, 21.976], [5.957, 2.542, 16.174], [6.689, 5.727, 22.457], [1.438, 2.23, 22.453], [4.204, 2.236, 20.096], [6.967, 5.797, 20.392], [4.73, 6.366, 15.343], [1.439, 9.229, 22.451], [0.298, 5.872, 18.465], [0.0, 2.227, 23.98], [3.192, 0.459, 19.798], [4.707, 8.469, 10.459], [2.808, 9.232, 23.926], [2.806, 5.734, 23.927], [4.102, 0.477, 23.556], [8.447, 3.996, 19.864], [1.677, 2.242, 20.327], [3.198, 3.95, 19.841], [7.126, 7.286, 14.594], [0.38, 9.005, 16.386], [9.329, 0.092, 14.866], [5.776, 9.337, 18.48], [2.852, 7.479, 21.969], [9.492, 9.291, 20.122], [5.247, 5.727, 23.978], [1.848, 7.441, 18.088], [8.057, 5.73, 23.932], [9.501, 2.21, 20.086], [3.136, 7.135, 16.352], [0.322, 3.98, 22.167], [3.403, 8.97, 15.839], [0.323, 7.48, 22.166], [0.001, 9.229, 23.979], [9.353, 7.479, 23.559], [10.047, 3.991, 18.418], [6.476, 0.921, 14.164], [5.772, 5.754, 18.763], [4.255, 9.117, 19.942], [0.432, 9.304, 18.618], [4.101, 3.977, 23.557], [8.103, 0.479, 21.974], [9.736, 7.617, 18.322], [8.059, 2.231, 23.933], [8.104, 7.478, 21.974], [0.466, 2.112, 18.652], [1.68, 5.647, 20.032], [6.69, 2.229, 22.459], [1.703, 9.104, 20.263], [6.974, 7.496, 18.345], [4.539, 4.227, 18.301], [2.852, 0.48, 21.97], [5.574, 0.479, 22.166], [9.355, 0.478, 23.557], [0.324, 0.479, 22.162], [1.438, 5.731, 22.453], [3.107, 7.445, 19.794], [5.249, 2.228, 23.983], [6.69, 9.229, 22.456], [8.344, 0.522, 19.855], [5.576, 7.478, 22.165], [9.352, 3.978, 23.56], [8.058, 9.232, 23.931], [8.326, 7.566, 19.869], [2.85, 3.979, 21.972], [10.5, 5.729, 23.981], [7.022, 2.253, 20.326], [0.311, 5.777, 14.627], [1.409, 5.12, 16.575], [1.764, 0.412, 18.373], [6.931, 9.27, 20.278], [0.876, 0.124, 15.191], [1.221, 9.952, 13.322], [8.804, 8.136, 15.683], [4.617, 2.639, 14.397], [7.108, 0.44, 18.287], [6.185, 9.534, 16.341], [7.76, 1.621, 15.579], [9.455, 5.823, 20.026], [7.153, 4.211, 18.375], [0.454, 9.178, 11.547], [9.603, 6.238, 16.249], [5.73, 2.317, 18.464], [4.421, 7.289, 18.052], [1.968, 6.858, 14.685], [5.031, 9.691, 14.738], [8.218, 3.255, 14.332], [2.956, 3.432, 15.379], [8.602, 5.231, 12.604]]}, "structure_after_r2SCAN": {"cell_angstrom": [10.5, 10.5, 29.0], "elements": "O O O O O O O O O Si O O Si Si O Si Si Si O O O O O O O Si O O O O O Si O O O O O O O O O O Si Si Si O Si O O O Si O O O Si Si O O Si Si Si O Si O Si Si O O Si O Si Si O Hf O O O O O O O Hf Hf O O O Hf Hf O Hf O O O Hf Hf O Hf O O O Hf O O O O O O Hf O O O O Hf O O Hf O Hf Hf O O O O Hf O Hf O O O O O Hf O Hf Hf O Hf Hf O Hf O Hf O O O Po O O O Po O Po Po O O Po O O Dy O Dy O O Po O O O", "tags": "10010001001010111010110111011000110111100011001000000010111011111011000022212112122111212112221111111212121121222111112212211211122222122122212211111111111111111111111", "positions_angstrom": [[9.825, 7.7, 13.823], [7.977, 2.748, 6.644], [0.426, 9.484, 7.226], [2.937, 6.86, 11.462], [2.584, 2.646, 5.516], [4.185, 0.449, 5.978], [9.515, 9.741, 5.04], [1.553, 5.716, 9.587], [2.039, 4.202, 7.543], [7.746, 1.691, 7.84], [3.632, 1.118, 14.783], [6.371, 1.012, 7.383], [2.47, 0.75, 9.274], [0.568, 9.525, 5.6], [5.153, 7.358, 12.826], [5.231, 4.869, 9.423], [1.944, 5.622, 11.137], [9.56, 9.828, 8.014], [6.68, 10.05, 10.017], [1.297, 8.131, 5.102], [8.68, 5.989, 9.966], [4.06, 0.342, 9.548], [8.597, 4.931, 5.402], [8.63, 9.072, 11.872], [7.561, 2.376, 9.284], [3.439, 2.928, 10.953], [0.085, 3.268, 6.014], [7.163, 3.238, 11.773], [5.404, 5.91, 10.674], [8.351, 9.051, 7.259], [9.152, 0.88, 7.844], [5.559, 10.349, 6.636], [3.976, 2.072, 12.177], [2.639, 4.259, 11.58], [2.138, 6.81, 7.278], [2.344, 2.188, 10.04], [9.347, 9.483, 9.583], [8.638, 1.026, 11.128], [0.452, 2.869, 16.022], [9.245, 4.48, 7.986], [2.243, 1.184, 7.669], [7.773, 6.522, 7.354], [9.422, 5.165, 11.162], [4.571, 7.137, 11.334], [9.147, 3.828, 6.478], [1.614, 5.299, 5.22], [5.774, 6.501, 14.113], [8.038, 7.598, 5.017], [1.598, 0.23, 5.267], [6.657, 4.666, 8.613], [1.607, 3.85, 6.024], [4.051, 5.562, 8.536], [10.165, 6.702, 6.382], [6.602, 9.758, 5.496], [8.218, 2.53, 10.744], [1.216, 6.734, 5.943], [2.122, 3.509, 17.741], [6.151, 4.998, 13.511], [5.169, 9.676, 9.462], [2.69, 1.112, 6.099], [7.491, 4.191, 13.066], [0.383, 5.813, 11.689], [8.163, 10.005, 10.695], [1.487, 10.168, 9.932], [1.745, 3.829, 16.213], [8.066, 5.465, 8.534], [4.653, 3.481, 9.994], [9.497, 3.585, 10.772], [8.619, 6.443, 5.981], [5.19, 9.317, 7.867], [2.451, 5.576, 8.291], [8.099, 9.102, 5.647], [5.384, 4.331, 21.74], [3.915, 7.831, 23.127], [2.619, 2.584, 23.502], [4.327, 0.779, 17.861], [5.061, 9.581, 23.553], [4.116, 6.158, 19.785], [9.578, 0.82, 17.796], [7.914, 4.332, 21.55], [5.753, 2.796, 15.854], [6.501, 6.081, 22.03], [1.25, 2.584, 22.027], [4.027, 2.598, 19.711], [6.79, 6.162, 19.94], [4.62, 6.395, 15.226], [1.252, 9.583, 22.025], [0.122, 6.228, 18.11], [-0.187, 2.581, 23.554], [2.995, 0.83, 19.392], [4.704, 8.436, 10.399], [2.62, 9.586, 23.5], [2.618, 6.087, 23.501], [3.915, 0.831, 23.13], [8.272, 4.345, 19.454], [1.494, 2.561, 19.909], [3.036, 4.315, 19.453], [7.108, 7.209, 14.611], [0.242, 9.315, 16.034], [9.169, 0.45, 14.533], [5.547, 9.67, 18.06], [2.665, 7.833, 21.542], [9.311, 9.641, 19.701], [5.06, 6.08, 23.552], [1.663, 7.775, 17.713], [7.869, 6.084, 23.506], [9.316, 2.544, 19.662], [2.958, 7.305, 16.026], [0.134, 4.333, 21.74], [3.224, 9.094, 15.358], [0.136, 7.833, 21.74], [-0.187, 9.583, 23.553], [9.166, 7.832, 23.132], [9.919, 4.349, 18.065], [6.284, 1.144, 13.871], [5.607, 6.104, 18.31], [4.074, 9.484, 19.55], [0.263, 9.655, 18.231], [3.914, 4.33, 23.13], [7.915, 0.832, 21.548], [9.499, 8.003, 17.847], [7.871, 2.584, 23.507], [7.916, 7.831, 21.548], [0.284, 2.453, 18.248], [1.524, 5.981, 19.641], [6.502, 2.583, 22.032], [1.529, 9.462, 19.844], [6.825, 7.843, 17.863], [4.351, 4.596, 17.872], [2.664, 0.833, 21.544], [5.387, 0.833, 21.74], [9.167, 0.831, 23.131], [0.136, 0.832, 21.736], [1.25, 6.084, 22.026], [2.948, 7.804, 19.418], [5.061, 2.582, 23.557], [6.503, 9.582, 22.03], [8.15, 0.871, 19.432], [5.389, 7.832, 21.739], [9.165, 4.332, 23.134], [7.87, 9.585, 23.505], [8.112, 7.934, 19.454], [2.662, 4.333, 21.546], [10.312, 6.083, 23.555], [6.854, 2.604, 19.885], [0.225, 5.931, 14.364], [1.424, 5.466, 16.313], [1.578, 0.743, 17.929], [6.739, 9.616, 19.824], [0.659, 0.479, 14.936], [1.065, 10.264, 13.119], [8.72, 8.234, 15.537], [4.469, 2.858, 14.17], [6.921, 0.779, 17.824], [5.951, 9.778, 15.901], [7.536, 1.679, 15.386], [9.277, 6.216, 19.613], [6.998, 4.558, 17.945], [0.325, 9.156, 11.56], [9.571, 6.406, 16.032], [5.527, 2.677, 18.096], [4.251, 7.688, 17.668], [1.887, 6.985, 14.256], [4.764, 9.982, 14.334], [8.157, 3.347, 14.252], [2.745, 3.711, 14.963], [8.585, 5.295, 12.544]]}, "notes_on_the_results": {"known_limit": "Where our DFT code holds a lanthanide's 4f shell in the core, it uses pslibrary's PAW files with an added f projector. That projector was set by agreement with VASP, so a repeat in VASP isn't wholly independent. "}, "run_times": ["melt and quench of 2 cells with the learned potential PET-MAD, 64 runs (167 atoms): 2,096 to 4,806 s each on 4 vCPUs (AMD EPYC, Intel Xeon).", "r²SCAN relaxation in our DFT code, 128 runs (167 atoms): 538 to 2,374 s each on 16 vCPUs (AMD EPYC, Intel Xeon).", "HSE06 single point in our DFT code, 4 runs (167 atoms): 766 to 1,958 s each on 16 vCPUs (AMD EPYC, Intel Xeon)."]}